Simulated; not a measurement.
{"formula": "K3OsBr2F6", "space_group": "C2/m", "property": "refractive index and optical absorption", "method": {"name": "r²SCAN by independent particles, moved to HSE06's gap, without excitons, local fields, phonons or spin–orbit coupling", "program": "our DFT code", "known_error": "We have no test on magnets, and in our tests on 54 other crystals with direct gaps over 1.2 eV, it missed the refractive index measured below the gap by 3% on average."}, "notes": ["In a magnet one shift for all transitions is crude, and those within an ion's own shell, which colour many such crystals, are missing. If p, d or f levels of Os form a band edge, spin–orbit coupling mixes them, which can brighten a weak or forbidden transition, though not one that parity forbids, and can shrink the spread between polarisations.", "Spin–orbit coupling, which is left out, may change the gap and this spectrum.", "The onsets share the error of HSE06's gap. In our one test on a magnet of a 4d or 5d metal HSE06's gap was about 2 eV wider than the measured one, and in 44 magnetic insulators of 3d metals it missed by 0.7 eV on average.", "The remaining notes are on the crystal's structure and ground state.", "With spin–orbit coupling a gap in r²SCAN is usually too narrow, so it needn't be nearer the real one than the gap without.", "The magnetic orders were compared without spin–orbit coupling, which is strong on Os, and can change which is lowest.", "r²SCAN can choose the wrong magnetic order, or give one to a crystal that really has none."], "caution": "The crystal's structure or ground state is in some doubt; see the notes after the results.", "structure": {"cell": {"a": 15.788, "b": 7.657, "c": 4.977, "beta": 93.73}, "sites": [["K", "2a", 0, 0, 0], ["K", "4f", 0.25, 0.25, 0.5], ["Os", "2d", 0, 0.5, 0.5], ["Br", "4i", 0.1973, 0, 0.9955], ["F", "4i", 0.3857, 0, 0.5983], ["F", "8j", 0.0296, 0.3204, 0.7482]], "relaxed_in": "r²SCAN", "starting_structure": "a calculated one from the Alexandria database"}, "values": {"refractive_index_at_long_wavelengths": 1.55, "electronic_permittivity": 2.39, "refractive_index_at_589_nm": 1.61, "refractive_index_at_589_nm_by_polarisation": {"at 38° from c": 1.58, "at 42° from a": 1.62, "along b": 1.64}, "birefringence_at_long_wavelengths": 0.014, "birefringence_at_589_nm": 0.061, "abbe_number": null, "onset_of_direct_absorption_at_1_per_μm_eV": 2.18, "onset_above_band_gap_eV": 0.1, "onset_of_direct_absorption_at_10_per_μm_eV": 5.74, "direct_absorption_at_589_nm_per_μm": 0.24, "efficiency_of_an_ideal_solar_cell_0.5_μm_thick_by_direct_absorption_percent": 11.4}, "ground_state": {"method": "r²SCAN", "program": "our DFT code", "energy_above_hull_meV_per_atom": 63, "magnetic_order": "antiferromagnetic"}, "repeats": [{"of": "an absorption spectrum", "report": ["Where the record gives no value, any figure that this repeat has for it isn't a value either.", "Optical spectrum by independent particles, in VASP with r²SCAN, on the structure that r²SCAN relaxed in our DFT code, without excitons, local fields, phonons or spin–orbit coupling. It takes from our DFT code what the highest bands add to ε₁. VASP's own direct gap at our DFT code's k-point is 1.31 eV, against 1.27 in our DFT code. VASP's spectrum is moved to the first run's gaps in HSE06, which weren't repeated here.", "It gives: Kane energy of the transition across the least direct gap, 0.00 eV; photon energy at which absorption reaches 1 per μm, 2.19 eV; height of the onset of absorption above the band gap, 0.11 eV; spread of the onset of absorption between polarisations, 0.30 eV; refractive index at 589 nm, 1.62; birefringence at 589 nm, 0.057; electronic permittivity by independent particles, 2.41; long-wave birefringence by independent particles, 0.011; limiting solar efficiency of a film 500 nm thick, 11.0%.", "What follows moves so much on a coarser k-mesh that VASP's result doesn't count as converged, and so it is set aside: absorption coefficient at 589 nm, 0.18 per μm (0.12 per μm on the coarser).", "A run of VASP's spectrum on a denser k-mesh didn't finish."]}], "notes_on_the_results": {"notes": ["Every transition is moved up by 0.81 eV, which makes the least direct gap 2.08 eV, as in HSE06. That is also its band gap.", "The transition across r²SCAN's least direct gap is forbidden or nearly so: its Kane energy 2|p|²/m is under 0.01 eV. No transition at that point up to 3.0 eV higher has a mean Kane energy of 1 eV.", "Some polarisation reaches 1 per μm at 2.14 eV, and at 2.44 eV all of them do, a spread of 0.30 eV. The first polarisation lies along b and the last at 23° from c, 90° apart. In between, the strongest absorption falls back to 0.60 per μm, at 2.38 eV.", "Up to 9 eV, the mean ε₂, smoothed by 0.1 eV, has peaks of 0.15 at 2.8 eV and 2.9 at 6.3 eV.", "Light of 589 nm lies above the direct gap, so the index there is the real part of a complex one, which we haven't tested and which can change fast with the wavelength. The mean index doesn't rise from 656 nm to 486, where it is 1.58 and 1.55, so it has no Abbe number.", "Sunlight (AM1.5G) offers 12.9 mA/cm² above the band gap of 2.08 eV, of which a film 500 nm thick on a mirror, with no reflection at its front, absorbs 7.0. With only the radiative loss of a perfect absorber with that gap, a film's efficiency would be 11.4%.", "The remaining notes are on the crystal's structure and ground state.", "Without a U, the gap in r²SCAN of a compound with moments on an open d shell can be several times too narrow."]}, "run_times": {"this_property": ["Our DFT code, HSE06 single point with band energies (24 atoms, 18 k-points, bands at 4 k-points, spin-polarised): 56 s on 32 vCPUs (Intel Xeon).", "Our DFT code, r²SCAN single point with independent-particle optics (24 atoms, 72 k-points, 218 bands, k·p interpolation between the k-points, spin-polarised): 61 s on 16 vCPUs (AMD EPYC).", "Our DFT code, r²SCAN single point with independent-particle optics (24 atoms, 72 k-points, 1 k-point for the optics, 46 empty bands, spin-polarised): 98 s on 16 vCPUs (Intel Xeon).", "Together these used 72 vCPU-minutes."]}}